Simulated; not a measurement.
{"formula": "SrLa3V4O16", "space_group": "P-4m2", "property": "magnetic moments under pressure", "method": {"name": "r²SCAN, from cells of slightly less and more volume with the shape and atoms relaxed, at 0 K", "program": "dft", "known_error": "In our tests of r²SCAN on three strongly magnetic metals, the net moment's fall with pressure was within 12% of the measured one in two of them, but three times too small in YFe₂, and in 29 crystals whose d ln m/d ln V was 1 or more, another meta-GGA found no magnetic order in half, and typically differed by a factor of two in the rest."}, "notes": ["The remaining notes are on the crystal's structure and ground state.", "Without a U, r²SCAN can turn an insulating oxide or halide with moments into a metal.", "r²SCAN can give a metal moments that are too large, or that the real one lacks, and can choose the wrong order."], "caution": "Some of these results are doubtful; see the notes after them.", "values": {"log_moment_slope_with_log_volume": 0.46, "hydrostatic_bulk_modulus_GPa": 99.0}, "structure": {"cell": {"a": 7.488, "c": 6.569}, "sites": [["Sr", "1a", 0, 0, 0], ["La", "1c", 0.5, 0.5, 0.5], ["La", "2g", 0, 0.5, 0.2433], ["V", "1b", 0.5, 0.5, 0], ["V", "1d", 0, 0, 0.5], ["V", "2g", 0, 0.5, 0.7439], ["O", "4j", 0.1808, 0, 0.6589], ["O", "4j", 0.3257, 0, 0.0909], ["O", "4k", 0.1778, 0.5, 0.5774], ["O", "4k", 0.3234, 0.5, 0.1651]], "relaxed_in": "r²SCAN", "starting_structure": "a guess, made by putting other elements into another crystal's structure, and relaxing or resizing it with learned potentials"}, "ground_state": {"method": "r²SCAN", "program": "dft", "energy_above_hull_meV_per_atom": 65, "magnetic_order": "ferromagnetic", "kind_of_order_is_decided_in_this_method": false}, "notes_on_the_results": {"notes": ["With 2% less and more volume (steps of 0.02 in ln V), and the shape and atoms relaxed, in the same magnetic order, the pressure changes by +2.10 and −1.86 GPa, which is a bulk modulus of 99.0 GPa. Each 1% of volume changes a by 0.42% and c by 0.15%.", "The integral of the spin density's size, which is 0.06 μB per atom, changes by −0.94% when squeezed and by +0.89% when stretched, so d ln m/d ln V is 0.46. The net moment doesn't change.", "Its elastic constants give a hydrostatic bulk modulus of 93.4 GPa instead, so the modulus and any slopes are rough.", "The remaining notes are on the crystal's structure and ground state.", "The magnetic order is undecided, since a rougher run with opposed spins, which are slight within the atomic spheres, ended near or below parallel spins and wasn't followed up.", "The ground state's Fermi level lies about 0.1 eV below a gap of about 3.4 eV, with 1 hole between them for every 24 atoms. A functional without exact exchange, or a high symmetry, can spread out a carrier that the real crystal traps."]}, "run_times": {"this_property": ["r²SCAN relaxation in a fixed cell, 5 runs (24 atoms, 250 k-points, spin-polarised): from 46 s (2 steps) to 1.8 min (5 steps) on 16 vCPUs (AMD EPYC), summing to 6.0 min."]}}